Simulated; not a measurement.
{"formula": "CdGa4P4S", "space_group": "R3m", "property": "self-trapping of a carrier as a small polaron", "of": {"carrier": "hole"}, "method": {"name": "r²SCAN supercell at one k-point, searched from several distortions in PBEsol, with the carrier's self-interaction avoided by taking its energy from an orbital of the distorted, neutral cell and its forces from a run with a twentieth of it", "program": "VASP 6.6.1, with our DFT code for the permittivities", "known_error": "In 34 cases in oxides and halides, of which only three were free holes, it agreed with measurement on whether a carrier traps itself."}, "notes": ["Only a few of the crystal's bonds and sites were distorted, so a trap elsewhere isn't ruled out.", "The remaining notes are on the crystal's structure and ground state.", "The gap in r²SCAN is typically 20 to 30% too narrow, by our tests."], "structure": {"cell": {"a": 3.885, "c": 48.454}, "sites": [["Cd", "3a", 0, 0, 0], ["Ga", "3a", 0, 0, 0.1969], ["Ga", "3a", 0, 0, 0.4007], ["Ga", "3a", 0, 0, 0.5947], ["Ga", "3a", 0, 0, 0.7988], ["P", "3a", 0, 0, 0.0516], ["P", "3a", 0, 0, 0.2459], ["P", "3a", 0, 0, 0.4497], ["P", "3a", 0, 0, 0.8478], ["S", "3a", 0, 0, 0.6421]], "relaxed_in": "r²SCAN", "starting_structure": "a calculated one, made by putting other elements into a structure from the Materials Project or the Crystallography Open Database and relaxing it with the learned potential PET-OMat"}, "values": {"trapping_energy_eV": 0.0}, "ground_state": {"method": "r²SCAN", "program": "our DFT code", "energy_above_hull_meV_per_atom": 21, "magnetic_order": "none"}, "notes_on_the_results": {"notes": ["The supercell has 70 atoms, and its images lie 10.3 Å apart. In that cell, at one mean-value k-point, away from Γ, VASP relaxed five starting distortions with PBEsol, in which none bound the hole, and then the likeliest of them with r²SCAN. In r²SCAN, at that k-point, the undistorted cell's highest filled orbital is 63% on P, 29% on Ga and 6% on S, counting only what lies within spheres about the atoms.", "No self-trapped hole was found. From the likeliest starting structure it spread too far to count as localised in both functionals, even when the forces that it exerts on the atoms were artificially increased. So the trapping energy is given as 0. A large polaron, wider than the cell, isn't ruled out.", "A starting distortion around a single atom was calculated for P, Ga and S, and for no other element. A lower state may have been missed, since the starting structures covered two of the four sites of P and one of the four sites of Ga."]}, "run_times": {"this_property": ["Our DFT code, r²SCAN single point (10 atoms, 49 k-points): 6 s on 4 vCPUs (Intel Xeon Platinum 8375C).", "Our DFT code, r²SCAN DFPT Γ-point phonons, permittivity and Born charges with their ground state (10 atoms, 100 k-points, 675-point k-mesh for the density and further k-points of its own for the field's response): 76 s on 16 vCPUs (Intel Xeon).", "pydefect, finite-size charge corrections: 4 s on 4 vCPUs (AMD EPYC)."]}}